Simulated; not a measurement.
{"formula": "HfTi4Ni", "space_group": "P4/mmm", "property": "magnetic ground state among collinear orders", "method": {"name": "r²SCAN", "program": "dft", "known_error": "On metals of V to Ni other than oxides and halides in our tests, it told rightly whether a magnet has a net moment or is an antiferromagnet in 82 of 96, made strong magnets' net moments 14% too large on average, and gave moments to 13 of 22 that have no magnetic order. Its competing phases and elements may have used any of our builds. Put on one zero, their energies agreed within 0.13 meV per atom in nine of ten, but about one magnetic run in fifty ended in another state."}, "notes": ["The values leave out spin–orbit coupling."], "values": {"magnetic_order": "none", "kind_of_order_is_decided_in_this_method": true, "net_moment_μB_per_formula_unit": 0.0}, "structure": {"cell": {"a": 2.982, "c": 11.273}, "sites": [["Hf", "1a", 0, 0, 0], ["Ti", "2g", 0, 0, 0.3646], ["Ti", "2h", 0.5, 0.5, 0.1982], ["Ni", "1d", 0.5, 0.5, 0.5]], "relaxed_in": "r²SCAN", "starting_structure": "a calculated one from the Alexandria database"}, "ground_state": {"method": "r²SCAN", "program": "dft", "energy_above_hull_meV_per_atom": 83}, "notes_on_the_results": {"notes": ["No lower state came from starting with parallel or opposed spins."]}}